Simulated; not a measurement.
{"formula": "Na2Ti2Sb2O", "space_group": "I4/mmm", "property": "sound speeds, the Debye temperature, and rough estimates of the thermal conductivity", "method": {"name": "Christoffel's equation for sound, starting from the crystal as relaxed in revPBE", "program": "dft", "run_in": "revPBE", "by_quantity": ["Debye temperature, longitudinal speed of sound, transverse speed of sound: revPBE, from the elastic constants"], "in_general": "The elastic constants, from strained cells in the ground state's own method, give the speeds and the Debye temperature. Cahill's model gives the conductivity of a glass, and Slack's formula a rough one for the crystal, with no scattering calculated and the anharmonicity guessed from Poisson's ratio. In our test on 51 measured crystals, with r²SCAN's elastic constants, Slack's was typically off by a factor of 2.6, either way. The ground state's own program gives the stresses. Our own scripts fit the elastic constants to them, and apply the published formulas.", "caveats": ["The ground state's runs didn't search the filling of the open d or f shell, so a state of lower energy, perhaps with a gap, may have been missed."]}, "values": {"longitudinal_sound_speed_of_a_polycrystal_in_km/s": 4.29, "shear_sound_speed_of_a_polycrystal_in_km/s": 2.43, "Debye_mean_of_the_sound_speeds_in_km/s": 2.66, "highest_sound_speed_in_any_direction_in_km/s": 5.25, "lowest_sound_speed_in_any_direction_in_km/s": 2.16, "acoustic_impedance_of_a_polycrystal_in_MRayl": 19.1, "Debye_temperature_from_the_elastic_constants_in_K": 285, "least_lattice_thermal_conductivity_at_300_K_by_Cahill's_model_in_W/(m_K)": 0.62, "lattice_thermal_conductivity_at_300_K_by_Slack's_formula_in_W/(m_K)": null}, "structure": {"cell": {"a": 4.192, "c": 17.005}, "sites": [["Na", "4e", 0, 0, 0.1824], ["Ti", "4c", 0, 0.5, 0], ["Sb", "4e", 0, 0, 0.3804], ["O", "2a", 0, 0, 0]], "relaxed_in": "revPBE", "starting_structure": "a measured one from the Crystallography Open Database"}, "notes_on_the_results": {"notes": ["Sound, from the elastic constants by the DFT code's revPBE: in a polycrystal 4.29 km/s lengthwise and 2.43 in shear, from a bulk modulus of 46.8 GPa, a shear modulus of 26.4 GPa and a density of 4.46 g/cm³. Its acoustic impedance is 19.1 MRayl.", "The three waves' speeds in km/s are 4.68, 3.22 and 2.27 along a; 3.43, 2.27 and 2.27 along c. Over all directions they range from 2.16 to 5.25.", "Debye temperature: 285 K, from a mean speed of 2.66 km/s, which is over the single crystal's directions and weights the slowest waves most.", "Cahill's model gives 0.62 W/(m K) at 300 K for the conductivity that its lattice would have as a glass, which is roughly the least that it could have.", "In revPBE it is a metal, whose electrons carry and scatter heat, so Slack's estimate is left out."]}, "run_times": {"this_calculation": ["revPBE relaxation in a fixed cell for the elastic constants, 9 runs (14 atoms, 864 k-points, spin-polarised): from 3.6 min (3 steps) to 18 min (7 steps) on 16 vCPUs, summing to 1.7 h."]}}